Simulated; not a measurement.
{"property": "capture of carriers at a defect's level", "host": "4H-SiC", "formula": "SiC", "space_group": "P6_3mc", "defect": "Ti on a site of Si next to an interstitial F", "symbol": "Ti_Si–F_i", "level": "(0/-1)", "method": "Every value is calculated by DFT, and not measured, in a plane-wave PAW program. The cell has 160 sites, on r²SCAN's lattice. Each charge's start came from a search of many sites, shapes and spins in r²SCAN and HSE06, on an earlier build. HSE06 relaxed those starts. To find two states that a downhill path joins, one charge's structure is then given the other charge and relaxed. There is no spin–orbit coupling, dispersion term, vibrational entropy or narrowing of the gap by vibrations.", "no_result_in_HSE06": "When the lowest Ti_Si–F_i(0) was given an electron, it relaxed to a state 3.37 eV above the lowest Ti_Si–F_i(-1), which lies on the hexagonal site of Si. When the lowest Ti_Si–F_i(-1) was given a hole, a carrier stayed spread over the cell as it relaxed. No two localised states with their level in the gap were obtained. So it has no curves, which doesn't show that the real defect lacks this level.", "run_times": ["HSE06 relaxation and search for lower electronic states in the DFT code, 4 runs (161 atoms): 28 to 52 s each on one H100."]}